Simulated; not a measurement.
{"formula": "C20H13ClO2S", "space_group": "P-1", "property": "orbital make-up of the electronic states", "method": {"name": "r²SCAN+rVV10, with Löwdin's projections of the states", "program": "our DFT code", "known_error": "In our tests on 61 crystals, our DFT code and VASP agreed within 0.05 eV on a centre and 1 point on a share nine times in ten, but another choice of orbitals often changes a share by 10 to 60% of itself, and typically moves a centre by 0.1 eV, or by 0.3 for an early metal's d and 0.7 for a metal's p."}, "notes": ["Our DFT code projects the states on free atoms' orbitals, made orthogonal by Löwdin's method, and our own script averages over energy, so counts and shares are approximate.", "A shell's centre is the mean energy of the middle 80% of its filled states, over all its element's atoms, and its marks are the means around their 10% and 90% points. Its count includes its share of the bonds, so a formally empty shell has one too.", "Energies are from the valence-band top, and states are counted down to −12 eV. A shell may have gaps between its marks, so its centre is a mean and needn't be a level. Weight in a distant band can pull a mark far out, and the centre too.", "The shares of the highest filled and the lowest empty state are means over any states that are degenerate with them. Those within 0.3 eV can differ, since a flatter band nearby can outweigh that state.", "The rest of the states lies in shells that aren't named, such as most elements' outer s, or in no orbital, as between the atoms.", "The remaining notes are on the crystal's structure and ground state.", "In a crystal of molecules, the gap in r²SCAN+rVV10 was typically 35 to 45% narrower than by G₀W₀ in our tests."], "caution": "Some of these results are doubtful; see the notes after them.", "values": {"filled_shells": {"C 2p": {"electrons_per_atom": 2.8, "centre_eV": -5.04, "lower_mark_eV": -9.7, "upper_mark_eV": -1.2}, "H 1s": {"electrons_per_atom": 0.7, "centre_eV": -6.11, "lower_mark_eV": -10.1, "upper_mark_eV": -3.4}, "O 2p": {"electrons_per_atom": 4.4, "centre_eV": -4.35, "lower_mark_eV": -8.3, "upper_mark_eV": -1.1}, "S 3p": {"electrons_per_atom": 2.7, "centre_eV": -5.48, "lower_mark_eV": -9.0, "upper_mark_eV": -1.2}, "Cl 3p": {"electrons_per_atom": 5.1, "centre_eV": -3.56, "lower_mark_eV": -6.8, "upper_mark_eV": -1.8}}, "shares_within_0.3_eV_of_the_valence_band_top_percent": {"C 2p": 87, "O 2p": 6, "S 3p": 4, "Cl 3p": 1, "the rest": 3}, "shares_within_0.3_eV_of_the_conduction_band_bottom_percent": {"C 2p": 87, "O 2p": 5, "S 3p": 2, "the rest": 6}, "shares_of_the_highest_filled_state_percent": {"C 2p": 87, "O 2p": 5, "S 3p": 4, "Cl 3p": 1, "the rest": 3}, "shares_of_the_lowest_empty_state_percent": {"C 2p": 88, "O 2p": 4, "S 3p": 2, "the rest": 6}}, "structure": {"cell": {"a": 8.154, "b": 9.145, "c": 11.118, "alpha": 74.53, "beta": 84.31, "gamma": 70.95}, "sites": [["C", "2i", -0.009, 0.4919, 0.1948], ["C", "2i", 0.0268, 0.0554, 0.6896], ["C", "2i", 0.0575, 0.4301, 0.7099], ["C", "2i", 0.0737, 0.805, 0.2804], ["C", "2i", 0.1375, 0.5326, 0.8636], ["C", "2i", 0.1087, 0.0161, 0.1338], ["C", "2i", 0.1476, 0.0171, 0.5894], ["C", "2i", 0.162, 0.1347, 0.4822], ["C", "2i", 0.1617, 0.8488, 0.1649], ["C", "2i", 0.17, 0.1069, 0.0306], ["C", "2i", 0.229, 0.3815, 0.6686], ["C", "2i", 0.2522, 0.8587, 0.5984], ["C", "2i", 0.2793, 0.0955, 0.3882], ["C", "2i", 0.3098, 0.481, 0.8257], ["C", "2i", 0.2785, 0.7666, 0.0862], ["C", "2i", 0.2887, 0.0249, 0.954], ["C", "2i", 0.3558, 0.407, 0.7275], ["C", "2i", 0.3394, 0.8581, 0.9824], ["C", "2i", 0.3697, 0.8202, 0.5039], ["C", "2i", 0.3842, 0.9387, 0.3985], ["H", "2i", 0.0793, 0.2571, 0.4707], ["H", "2i", 0.1039, 0.5934, 0.9382], ["H", "2i", 0.1268, 0.4511, 0.1682], ["H", "2i", 0.1304, 0.2359, 1.0097], ["H", "2i", 0.2628, 0.3251, 0.5913], ["H", "2i", 0.2418, 0.7664, 0.6801], ["H", "2i", 0.289, 0.1886, 0.3068], ["H", "2i", 0.3211, 0.6378, 0.1067], ["H", "2i", 0.3427, 0.0899, 0.8726], ["H", "2i", 0.4078, 0.5028, 0.8707], ["H", "2i", 0.4517, 0.6973, 0.5148], ["H", "2i", 0.477, 0.91, 0.3247], ["H", "2i", 0.49, 0.373, 0.6962], ["O", "2i", -0.0072, 0.0733, 0.22], ["O", "2i", 0.2772, 0.5069, 0.3295], ["S", "2i", 0.1042, 0.605, 0.3674], ["Cl", "2i", 0.5119, 0.2375, 0.1175]], "relaxed_in": "r²SCAN+rVV10", "starting_structure": "a measured one from the Crystallography Open Database"}, "ground_state": {"method": "r²SCAN+rVV10", "program": "our DFT code", "energy_above_hull_meV_per_atom": 246, "magnetic_order": "none"}, "notes_on_the_results": {"notes": ["What a shell has below the lowest energy that is counted, as in the 2s bands of N, O and F, is left out, so its count can be short. That limit may run through a band here, so the marks and centres of H 1s may depend on it.", "The remaining notes are on the crystal's structure and ground state.", "Its volume ends 6% smaller than in the measured structure from which it began. The calculation leaves out thermal and zero-point expansion."]}, "run_times": {"this_property": ["Our DFT code, r²SCAN+rVV10 single point with density of states (74 atoms, 36 k-points, 336-point k-mesh for the density of states): 5.7 min on 16 vCPUs (Intel Xeon)."]}}